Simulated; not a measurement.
{"formula": "Sr4ZrTi3O12", "space_group": "P4/mmm", "property": "relaxed structure and formation energy", "method": {"name": "r²SCAN", "program": "dft", "known_error": "On oxides and halides in our tests, it missed measured formation enthalpies by 0.07 eV per atom and volumes by 1% on average. Its competing phases and elements may have used any of our builds. Put on one zero, their energies agreed within 0.13 meV per atom in nine of ten, but about one magnetic run in fifty ended in another state."}, "notes": ["A learned potential took the relaxation's first steps, and DFT finished it. No distortion of lower symmetry was looked for, except any that an order of spins or orbitals brings, so the crystal may be unstable against one.", "The hull is built from a list of measured and predicted phases of these elements, in the same method. Most of those were relaxed by a learned potential and then loosely by DFT, which in a few left the potential's cell as it was.", "In our tests the cohesive energies of 22 transition metals missed by 0.4 eV per atom on average, and a compound carries its elements' errors in proportion.", "A label such as Sr1 counts that element's sites, in the structure's order.", "The relaxed crystal is itself among the listed phases, one from the Materials Project.", "The gap in r²SCAN is typically 20 to 30% too narrow, by our tests."], "caution": "Some of these results are doubtful; see the notes after them.", "values": {"formation_energy_eV_per_atom": -3.454, "energy_above_hull_meV_per_atom": 34, "cohesive_energy_eV_per_atom": 6.51, "band_gap_eV": 2.23, "density_g_per_cm3": 5.14, "volume_Å3_per_atom": 12.55, "magnetic_order": "none", "dimensions_of_bonding": 3, "is_polar": false, "nearest_neighbours_Å": {"Ti–O": 1.92, "Zr–O": 1.99, "Sr–O": 2.75}, "neighbours": {"Sr1": "12 O (4 at 2.75, 4 at 2.82 and 4 at 2.93 Å) [SrO₁₂ cuboctahedron]", "Sr2": "12 O (4 at 2.77, 4 at 2.78 and 4 at 2.82 Å) [SrO₁₂ cuboctahedron]", "Zr": "6 O (4 at 1.99 and 2 at 2.12 Å) [ZrO₆ octahedron]", "Ti1 and Ti2": "6 O at 1.92 to 1.99 Å [TiO₆ octahedron]", "O1, O4 and O5": "2 Ti at 1.93 to 1.99 Å (180° apart) and 4 Sr at 2.75 to 2.82 Å", "O2": "2 Zr at 1.99 Å (180° apart) and 4 Sr at 2.93 Å", "O3": "1 Ti at 1.92 Å, 1 Zr at 2.12 Å (Ti–O–Zr 180°) and 4 Sr at 2.82 Å"}, "shortest_distances_of_other_pairs_Å": {"Sr–Ti": 3.39, "Sr–Zr": 3.54, "Sr–Sr": 3.84, "Ti–Ti": 3.87, "Zr–Zr": 3.98}, "lowest_mixture_of_other_formulas": [{"formula": "SrTiO3", "space_group": "I4/mcm", "share_of_atoms": 0.75, "formation_energy_eV_per_atom": -3.454, "structure_is_from": "the Materials Project"}, {"formula": "SrZrO3", "space_group": "Pnma", "share_of_atoms": 0.25, "formation_energy_eV_per_atom": -3.592, "structure_is_from": "the Materials Project"}], "energy_above_that_mixture_meV_per_atom": 34}, "structure": {"cell": {"a": 3.984, "c": 15.821}, "sites": [["Sr", "2g", 0, 0, 0.1355], ["Sr", "2g", 0, 0, 0.3783], ["Zr", "1c", 0.5, 0.5, 0], ["Ti", "1d", 0.5, 0.5, 0.5], ["Ti", "2h", 0.5, 0.5, 0.2552], ["O", "2e", 0, 0.5, 0.5], ["O", "2f", 0, 0.5, 0], ["O", "2h", 0.5, 0.5, 0.134], ["O", "2h", 0.5, 0.5, 0.3779], ["O", "4i", 0, 0.5, 0.2555]], "relaxed_in": "r²SCAN", "before_relaxation": {"source": "a calculated one from the Materials Project", "space_group": "P4/mmm", "cell": {"a": 4.028, "c": 15.999}, "sites": [["Sr", "2g", 0, 0, 0.1364], ["Sr", "2g", 0, 0, 0.378], ["Zr", "1c", 0.5, 0.5, 0], ["Ti", "1d", 0.5, 0.5, 0.5], ["Ti", "2h", 0.5, 0.5, 0.2546], ["O", "2e", 0, 0.5, 0.5], ["O", "2f", 0, 0.5, 0], ["O", "2h", 0.5, 0.5, 0.1343], ["O", "2h", 0.5, 0.5, 0.3777], ["O", "4i", 0, 0.5, 0.2548]]}}, "notes_on_the_results": {"notes": ["Through its 12 O, Sr1 shares faces with 6 Sr, 4 Zr and 4 Ti, and corners with 12 Sr. Through its 12 O, Sr2 shares faces with 6 Sr and 8 Ti, and corners with 12 Sr. Through its 6 O, Zr shares faces with 8 Sr, and corners with 4 Zr (Zr–O–Zr 180°) and 2 Ti. Through its 6 O, Ti1 shares faces with 8 Sr, and corners with 6 Ti (Ti–O–Ti 180°). Through its 6 O, Ti2 shares faces with 8 Sr, and corners with 1 Zr and 5 Ti (Ti–O–Ti 180°).", "The formation energy is relative to fcc Sr (ferromagnetic in r²SCAN, unlike the real metal; the moments lower that metal by about 8 meV per Sr atom), ω-Zr (lower in r²SCAN than its usual form), ω-Ti (lower in r²SCAN than its usual form) and O₂ molecules.", "Another structure of this formula, one from the Materials Project in space group Pmmm, lies 8 meV per atom below the crystal. That structure has a formation energy of −3.462 eV per atom and 12.5 Å³ per atom, and is listed with 20 atoms in its primitive cell. On its own mesh of k-points, that structure's gap is 2.5 eV in r²SCAN.", "No moments survive from a start with parallel spins.", "Whether the band gap is direct is left open, since the calculated cell is nearly 4 copies of a smaller one, whose bands it folds together."]}, "run_times": {"relaxation_and_ground_state": ["The learned potential PET-MAD, first guess at the structure, which DFT may not use (20 atoms): 11 s on 4 vCPUs (Intel Xeon).", "r²SCAN single point, 2 runs (20 atoms): 14 s (32 k-points, spin-polarised) and 19 s (196 k-points) on 4 vCPUs (AMD EPYC).", "r²SCAN relaxation (20 atoms, 32 k-points, 4 steps): 14 s on 4 vCPUs (AMD EPYC).", "r²SCAN single point with band energies, 2 runs (20 atoms, 32 k-points): 9 s (bands at 6 k-points) and 20 s (bands at 41 k-points) on 4 vCPUs (AMD EPYC).", "Together these used 5.8 vCPU-minutes."]}}